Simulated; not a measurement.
{"formula": "Al2O3", "space_group": "Pnnm", "property": "band gap", "method": {"name": "HSE06, without phonons or spin–orbit coupling, but for the values that name the coupling", "program": "dft", "known_error": "In our tests on crystals other than halides to which it gave 4 to 6 eV, HSE06 missed 14 measured band gaps by 0.4 eV on average, nearly always too narrow, and 28 edges of absorption by as much, either way."}, "caution": "The crystal's structure or ground state is in some doubt; see the notes after the results.", "values": {"band_gap_eV": 5.22, "gap_type": "direct", "valence_top_at": "Γ", "conduction_bottom_at": "Γ", "least_direct_gap_eV": 5.22, "band_gap_with_spin_orbit_eV": 5.22}, "measured": ["Measured on Al2O3 (α (sapphire), R-3c): band gap 8.8 eV.", "Measured on Al2O3 (α, R-3c): band gap 8.8 eV (direct).", "Measured on Al2O3 (R-3c): band gap 8.8 eV.", "Measured on Al2O3 (phase not stated): band gap 8.8 eV.", "Measured on Al2O3 (α, R-3c): band gap 8.8 eV (300 K)."], "structure": {"cell": {"a": 4.629, "b": 9.611, "c": 2.996}, "sites": [["Al", "4g", -0.0846, 0.1692, 0], ["O", "2a", 0, 0, 0], ["O", "4g", 0.2332, 0.2773, 0]], "relaxed_in": "r²SCAN", "starting_structure": "a calculated one from the Materials Project"}, "ground_state": {"method": "r²SCAN", "program": "dft", "energy_above_hull_meV_per_atom": 134, "band_gap_eV": 4.12, "magnetic_order": "none"}, "notes_on_the_results": {"notes": ["Spin–orbit coupling doesn't change the gap in r²SCAN on this structure, and so is taken not to change HSE06's.", "The remaining notes are on the crystal's structure and ground state.", "The crystal's relaxation moved far from the starting structure.", "The crystal lies 134 meV per atom above another structure of this formula, a measured one (COD 2300448) in space group R-3c."]}, "run_times": {"this_property": ["HSE06 single point with band energies (10 atoms, 40 k-points, bands at 2 k-points): 5 s on 16 vCPUs (AMD EPYC).", "r²SCAN+SOC single point with band energies (10 atoms, 64 k-points, with a search for the band edges over many further k-points): 7 s on 16 vCPUs (Intel Xeon).", "Together these used 3.2 vCPU-minutes.", "Of these, the runs added for a study of the band edges with spin–orbit coupling (methods run: r²SCAN+SOC) used 1.9 vCPU-minutes.", "A calculation may also rest on runs that weren't added for it."]}}